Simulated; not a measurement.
{"formula": "C6N4S2Cl2", "space_group": "P2_1/c", "property": "band gap", "method": {"name": "HSE06, without phonons or spin–orbit coupling, but for the values that name the coupling", "program": "dft", "known_error": ""}, "notes": ["Coordinates of k are in the reciprocal axes of the conventional cell."], "structure": {"cell": {"a": 3.734, "b": 7.428, "c": 15.547, "beta": 103.65}, "sites": [["C", "4e", 0.0341, 0.0968, 0.0786], ["C", "4e", 0.1683, 0.6678, 0.5065], ["C", "4e", 0.2034, 0.5722, 0.5855], ["N", "4e", 0.0335, 0.2118, 0.1458], ["N", "4e", 0.3125, 0.668, 0.9991], ["S", "4e", 0.1957, 0.6143, 0.8962], ["Cl", "4e", 0.4428, 0.6586, 0.6838]], "relaxed_in": "r²SCAN+rVV10", "starting_structure": "a measured one from the Crystallography Open Database"}, "values": {"band_gap_eV": 1.66, "gap_type": "indirect", "valence_top_at": "Γ", "conduction_bottom_at": "zone-boundary point k = (0.5, 0, 0)", "least_direct_gap_eV": 1.79, "least_direct_gap_at": "Γ", "band_gap_with_spin_orbit_eV": 1.66}, "ground_state": {"method": "r²SCAN+rVV10", "program": "dft", "energy_above_hull_meV_per_atom": 260, "band_gap_eV": 1.14, "magnetic_order": "none"}, "notes_on_the_results": {"notes": ["Spin–orbit coupling doesn't change the gap in r²SCAN on this structure, and so is taken not to change HSE06's."]}, "run_times": {"this_property": ["HSE06 single point with band energies (28 atoms, 42 k-points, bands at 8 k-points): 21 s on 32 vCPUs (AMD EPYC).", "r²SCAN single point (28 atoms, 24 k-points): 10 s on 4 vCPUs (AMD EPYC).", "r²SCAN single point (28 atoms, 96 k-points): 9 s on 16 vCPUs (AMD EPYC).", "r²SCAN single point with band energies, 3 runs (28 atoms, 24 k-points): from 5 s (bands at 11 k-points) to 14 s (bands at 80 k-points) on 16 vCPUs (AMD EPYC), summing to 25 s.", "r²SCAN+SOC single point with band energies (28 atoms, 24 k-points, with a search for the band edges over many further k-points): 18 s on 16 vCPUs (AMD EPYC).", "Together these used 26 vCPU-minutes.", "Of these, the runs added for a study of the band edges with spin–orbit coupling (methods run: r²SCAN, r²SCAN+SOC) used 15 vCPU-minutes.", "A calculation may also rest on runs that weren't added for it."]}}